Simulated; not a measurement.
{"formula": "TiRh2Al8", "space_group": "Immm", "property": "Bader charges", "method": {"name": "r²SCAN, with Bader's analysis of the density", "program": "our DFT code", "known_error": "In our tests on over 100 crystals, our DFT code's and VASP's mean charges of an element differed by 0.01 e in the median, and by about 0.3 e at most, in perchlorates, where our DFT code's match a calculation with all the electrons."}, "notes": ["Sites are numbered by element in the order of the structure's list, and are given only where an element's atoms differ by 0.05 e or more.", "A Bader charge is not an oxidation state: in a salt it's usually smaller, and in an alloy it also counts how the atoms share the space.", "Our own script averages the atoms' charges, and gives any maximum of the density on a bond between two like atoms of a non-metal or metalloid to those atoms.", "Electrons between the atoms, as in an electride, count as an atom's unless the density has a maximum there."], "values": {"mean_charges_e": {"Ti": 0.79, "Rh": -3.94, "Al": 0.89}, "charges_of_unlike_sites_e": {"Al1": 0.8, "Al2": 0.75, "Al3": 0.99}, "mean_basin_volumes_Å3": {"Ti": 12.3, "Rh": 31.9, "Al": 11.5}}, "structure": {"cell": {"a": 3.914, "b": 7.52, "c": 11.434}, "sites": [["Ti", "2a", 0, 0, 0], ["Rh", "4i", 0, 0, 0.3], ["Al", "4h", 0, 0.1932, 0.5], ["Al", "4j", 0.5, 0, 0.1571], ["Al", "8l", 0, 0.2749, 0.1595]], "relaxed_in": "r²SCAN", "starting_structure": "a calculated one from the Alexandria database"}, "ground_state": {"method": "r²SCAN", "program": "our DFT code", "energy_above_hull_meV_per_atom": 36, "magnetic_order": "none"}, "run_times": {"this_property": ["Our DFT code, r²SCAN single point with Bader charges (11 atoms, 540 k-points): 43 s on 4 vCPUs (AMD EPYC)."]}}